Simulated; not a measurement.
{"formula": "Sr2PtGa3", "space_group": "P-6m2", "property": "surface energy and work function", "of": {"face": "(1 0 -1 0)", "terminations": ["Ga (out of PtGa), with half a plane of Ga at 1.24 Å and 2 Sr at 2.49 Å beneath it as cut", "half a plane of Ga, with Pt (out of PtGa) at 1.24 Å and 2 Sr at 2.49 Å beneath it as cut"]}, "method": {"name": "r²SCAN on a slab", "program": "dft", "known_error": "In our r²SCAN tests, work functions were 0.2 eV too low on average and up to 0.7 (37 faces of 16 crystals), and five elements' mean surface energies within 21% of measurement; compounds' are untested."}, "notes": ["The surface stress is rough: in our test on one face of a metal, it went from 0.8 to 1.9 N/m with the mesh and the thickness.", "The cut isn't flat, but goes round some atoms.", "The cut breaks 24.8 Sr–Ga (3.37 to 3.46 Å), 5.0 Sr–Pt (3.37 Å), 2.5 Ga–Ga (2.49 Å) and 2.5 Pt–Ga (2.49 Å) bonds per nm², for the two new faces together.", "The slab's two sides differ, so its energy and stress are their means, and any pair of numbers is in the order of the terminations.", "The slab is bare and stoichiometric. A learned potential (PET-OMat) chose its cut and starting positions, from which r²SCAN relaxed it, with its middle held. A reconstruction may have been missed, and no other thickness was tried.", "The values leave out spin–orbit coupling."], "structure": {"cell": {"a": 4.308, "c": 9.36}, "sites": [["Sr", "2g", 0, 0, 0.2426], ["Pt", "1c", "1/3", "2/3", 0], ["Ga", "1d", "1/3", "2/3", 0.5], ["Ga", "1e", "2/3", "1/3", 0], ["Ga", "1f", "2/3", "1/3", 0.5]], "relaxed_in": "r²SCAN", "starting_structure": "a calculated one, made by putting other elements into a structure from the Materials Project or the Crystallography Open Database and relaxing it with the learned potential PET-OMat", "slab": {"atoms": 24, "thickness_A": 14.9, "surface_cell": {"a": 4.31, "b": 9.36, "gamma": 90.0}}}, "values": {"mean_surface_energy_J_per_m2": 0.99, "work_function_eV": [3.56, 3.8], "mean_tensile_surface_stress_averaged_over_directions_N_per_m": 0.7, "outer_atoms_move_out_from_slab_middle_A": [{"Ga": -0.27}, {"Ga": -0.13}]}, "ground_state": {"method": "r²SCAN", "program": "dft", "energy_above_hull_meV_per_atom": 21, "magnetic_order": "none"}, "notes_on_the_results": {"notes": ["Another cut of this face gives 1.05 J/m², as the mean of its two sides."]}, "run_times": {"this_property": ["The learned potential PET-OMat, first guess at the structure, which DFT may not use (6 atoms): 8 s on 4 vCPUs (AMD EPYC).", "The learned potential PET-OMat, screening and relaxations of candidate slabs, 3 runs (at most 112 atoms): from 61 s (1 face) to 3.1 min (13 faces) on 16 vCPUs, summing to 5.2 min.", "r²SCAN relaxation in a fixed cell, 4 runs (cell with vacuum): from 30 s (12 atoms, 81 k-points, 4 steps) to 1.7 min (30 atoms, 36 k-points, 4 steps) on 16 vCPUs (Intel Xeon), summing to 4.9 min.", "r²SCAN single point, 4 runs: from 22 s (6 atoms, 1,183 k-points) to 3.4 min (6 atoms, 1,495 k-points) on 4 vCPUs (Intel Xeon), summing to 6.1 min.", "r²SCAN single point, 3 runs (cell with vacuum): from 87 s (24 atoms, 78 k-points) to 2.1 min (30 atoms, 65 k-points) on 16 vCPUs (Intel Xeon), summing to 5.3 min.", "Together these used 4.5 vCPU-hours.", "These runs were for 4 cuts of its faces together."]}}